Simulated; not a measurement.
{"formula": "Bi2Te3", "space_group": "R-3m", "property": "point defect", "of": {"defect": "Te vacancy", "site": ["Te", "6c", 0, 0, 0.2141]}, "method": {"name": "HSE06 supercell at one k-point, with the atoms relaxed from where r²SCAN+rVV10 left them after a search in PBEsol, and corrected for its size, with r²SCAN+rVV10's changes of energy in a larger supercell of 95 atoms", "program": "VASP 6.6.1, with our DFT code for the band gap and the permittivities, and pydefect 0.10.1 for the correction", "known_error": "Seven anion vacancies' levels were 0.5 eV from measured ones on average; those tests had no larger supercell and no relaxation in the hybrid."}, "notes": ["An element's sites are numbered in the order in which the structure lists them.", "The remaining notes are on the crystal's structure and ground state.", "The ground state's two gaps alone don't show whether spin–orbit coupling has inverted the bands.", "Without spin–orbit coupling, the gap in r²SCAN+rVV10 of a compound of Pb, Bi or Po can be far wider than the real one, as it is in PbTe and Bi₂Te₃.", "With spin–orbit coupling a gap in r²SCAN+rVV10 is usually too narrow, unless the bands are inverted, so it needn't be nearer the real one than the gap without."], "caution": "Some of these results are doubtful; see the notes after them.", "values": {"host_band_gap_eV": 0.87, "stable_charges": [2, 0], "further_charges_may_be_stable": true, "transition_levels": [{"charges": "+2/0", "above_valence_band_eV": 0.61, "below_conduction_band_eV": 0.26}]}, "structure": {"cell": {"a": 4.393, "c": 31.468}, "sites": [["Bi", "6c", 0, 0, 0.3982], ["Te", "3a", 0, 0, 0], ["Te", "6c", 0, 0, 0.2141]], "relaxed_in": "r²SCAN+rVV10", "starting_structure": "a measured one from the Crystallography Open Database"}, "ground_state": {"method": "r²SCAN+rVV10", "program": "our DFT code", "energy_above_hull_meV_per_atom": 0, "magnetic_order": "none"}, "notes_on_the_results": {"notes": ["Charges from +2 to 0 were calculated, in a supercell of 50 atoms whose images lie 11.6 Å apart. There, at one mean-value k-point, away from Γ, VASP relaxed 14 defect structures with PBEsol, and then, with r²SCAN+rVV10, the best at each charge that the defect held. A relaxation stops, often at its first step in the second functional, once it is predicted to gain under 4 meV more in the first or 8 meV in the second, and that gain is counted. One that runs out of steps may have up to 50 meV left. The size correction (after Kumagai and Oba) uses a static permittivity of 23 to 101 by axis. Each of two sites of Te had its own search through the charges. The numbers here are for the site Te2, on which the defect costs least in r²SCAN+rVV10, to within 0.1 eV, in mid-gap.", "VASP then relaxed the perfect cell and three of the defect's structures in HSE06, on the same lattice but without dispersion forces. The perfect cell's atoms moved by up to 0.04 Å, which gained 0.05 eV, and the defect's structures were given the same moves beforehand. The valence-band top is the perfect cell's highest level, moved by r²SCAN's step from its k-point to the true top. The gap of 0.87 eV is HSE06's by our DFT code on r²SCAN's structure, plus the 0.01 eV by which relaxing widened it at the cell's k-point. These values leave out spin–orbit coupling, which narrows the ground state's gap by 0.63 eV.", "With r²SCAN+rVV10, VASP also relaxed the states that are stable or nearly so in a larger supercell, of 95 atoms whose images lie 15.2 Å apart, and corrected them likewise. That changed their energies by +0.05 eV at +2, −0.06 eV at +1 and −0.12 eV at 0. HSE06 wasn't run in that cell, and its energies at those charges are given the same changes.", "As the Fermi level rises through the gap, the defect's charge seems to go from +2 to 0. (+2/0) lies 0.61 eV above the valence-band top and 0.26 eV below the conduction-band bottom. It takes more than one electron at once (negative U), and there the charge +1 lies 0.13 eV higher. No negative state was found to be stable in the gap.", "Counting from the valence-band top, the study from r²SCAN+rVV10's energies, in HSE06's gap of 0.86 eV on r²SCAN's structure, has (+2/0) at 0.45 eV.", "At a charge of +2, its 3 nearest Bi (at first 3.05 Å away) move about 0.3 Å outwards. At a charge of 0, its 3 nearest Bi (at first 3.05 Å away) move by up to 0.2 Å outwards and 0.3 Å inwards.", "The defect's own relaxation in HSE06 gained 0.02 eV at +2, 0.02 eV at +1 and 0.05 eV at 0.", "The following capture's numbers are only for information, and aren't settled, since one of its two states isn't counted as stable. At a charge of 0 the defect can capture a hole from the valence-band top, which frees 0.48 eV. The atoms then move, by 10.0 amu^½ Å in mass-weighted distance, and give 0.31 eV to phonons, so the emission peaks at 0.17 eV. Of that relaxation, 0.05 eV is the correction for the cell's size, mostly for the ions' polarisation beyond it. The motion and its forces are only those within the cell. By the forces that set off that motion, the phonons' mean energy is 7 meV, and so the Huang–Rhys factor is 44. That makes the band 0.11 eV wide at half its height in the cold, and 0.30 eV at 300 K. The two states' parabolas cross 0.02 eV up, which is the classical barrier to capture without light. Any error in HSE06's gap passes into these energies. This capture is at the level (+1/0), 0.48 eV above the valence-band top and 0.38 eV below the conduction-band bottom. That isn't among the levels above, since the state at a charge of +1 misses being stable by 0.13 eV where it comes nearest. In that state, with one unpaired electron and 39% of the atoms' spin on three Bi, its 3 nearest Bi (at first 3.05 Å away) move about 0.15 Å outwards.", "No run was made at a negative charge, since the search stops where PBEsol shows no level of the defect's own for more electrons, so such a state isn't ruled out. Not every starting structure settled in the search for a distortion that traps an electron at a charge of +2, so a lower state at a charge of +1 may have been missed.", "The levels on the other site are only for information, and are from r²SCAN+rVV10's energies in the first supercell, counted from HSE06's valence-band top. On Te1 it costs 0.22 eV more in mid-gap, and has (+2/0) at 0.59 eV.", "The study in r²SCAN has these doubts, which the hybrid hasn't tested. With the Fermi level at the conduction-band bottom, Bi on Te's site and a distant vacancy of Bi together cost 1.2 eV less, so there this vacancy may turn into such a pair. A separate search, for the crystal's doping limits, found this defect lower in the first supercell, with a formation energy at the valence-band top of 2.77 eV at a charge of −2, though perhaps on another site. So a stable charge or a level may be missing or wrong here.", "The remaining notes are on the crystal's structure and ground state.", "Learned potentials relaxed some other structures of this formula and put them higher, and DFT didn't calculate them, so one may still be lower."]}, "run_times": {"this_property": ["Our DFT code, r²SCAN single point, 2 runs (5 atoms): 4 s (64 k-points) and 5 s (338 k-points) on 4 vCPUs (AMD EPYC).", "Our DFT code, r²SCAN single point with band energies, 3 runs (5 atoms): from 5 s (144 k-points, bands at 23 k-points) to 10 s (144 k-points, bands at 94 k-points) on 4 vCPUs (AMD EPYC), summing to 21 s.", "Our DFT code, HSE06 single point with band energies (5 atoms, 100 k-points, bands at 6 k-points): 66 s on 16 vCPUs (AMD EPYC).", "Our DFT code, r²SCAN DFPT Γ-point phonons, permittivity and Born charges with their ground state (5 atoms, 338 k-points, 3,136-point k-mesh for the density and further k-points of its own for the field's response): 84 s on 16 vCPUs (AMD EPYC).", "pydefect, finite-size charge corrections, 18 runs: 2 to 3 s each on 4 vCPUs, summing to 43 s.", "Its runs, timed or not, include those on the perfect crystal, and the semilocal search for the defect's structures."]}}